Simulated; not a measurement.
{"formula": "CaY4S7", "space_group": "Cm", "property": "electronic permittivity and Born charges", "method": {"name": "HSE06 perturbation theory, with the ions held, on the structure from r²SCAN", "program": "dft", "known_error": "In our tests of HSE06 on 19 crystals without moments, the electronic permittivity was typically 2% from the measured one, and at worst 35% too low."}, "notes": ["The indices and the reflectance, at normal incidence, hold well below the gap and above the vibrations, and the polarisability is by Clausius and Mossotti's relation. A single permittivity is a mean over directions, and the single index and the reflectance follow from the mean electronic permittivity. The principal indices are listed lowest first, and the birefringence is their spread.", "Tensors have x along a and y in the plane of a and b, and a Born tensor is that of the atom at its site's listed position, with a row for each direction of the field. An element's sites are numbered in the structure's order.", "The structure's stability wasn't tested in HSE06.", "The remaining notes are on the crystal's structure and ground state.", "The gap in r²SCAN is typically 20 to 30% too narrow, by our tests."], "caution": "Some of these results are doubtful; see the notes after them.", "values": {"electronic_permittivity": 5.73, "refractive_index": 2.39, "principal_refractive_indices": [2.338, 2.401, 2.441], "birefringence": 0.103, "reflectance_below_the_gap": 0.169, "electronic_polarisability_Å3_per_formula_unit": 40.6, "electronic_permittivity_tensor": [[5.7, 0, -0.12], [0, 5.96, 0], [-0.12, 0, 5.54]], "born_charges_e": [{"site": "Ca", "mean": 2.47, "tensor": [[2.71, 0, 0.01], [0, 2.28, 0], [-0.12, 0, 2.44]]}, {"site": "Y1", "mean": 3.84, "tensor": [[4.37, 0, -0.81], [0, 3.93, 0], [-0.41, 0, 3.2]]}, {"site": "Y2", "mean": 3.83, "tensor": [[3.73, 0, 0.21], [0, 4.18, 0], [0.2, 0, 3.57]]}, {"site": "Y3", "mean": 3.84, "tensor": [[3.74, 0, 0], [0, 4.34, 0], [-0.01, 0, 3.43]]}, {"site": "Y4", "mean": 3.76, "tensor": [[3.3, 0, 0.03], [0, 4.41, 0], [-0.3, 0, 3.57]]}, {"site": "S1", "mean": -2.51, "tensor": [[-2.64, 0, -0.06], [0, -2.28, 0], [-0.06, 0, -2.6]]}, {"site": "S2", "mean": -2.46, "tensor": [[-2.57, 0, 0.16], [0, -2.33, 0], [0.24, 0, -2.47]]}, {"site": "S3", "mean": -2.53, "tensor": [[-2.14, 0, 0.25], [0, -2.46, 0], [0.34, 0, -3.0]]}, {"site": "S4", "mean": -2.55, "tensor": [[-2.68, 0, -0.4], [0, -3.01, 0], [-0.5, 0, -1.97]]}, {"site": "S5", "mean": -2.6, "tensor": [[-2.64, 0, 0.28], [0, -3.1, 0], [0.41, 0, -2.05]]}, {"site": "S6", "mean": -2.51, "tensor": [[-2.61, 0, -0.36], [0, -2.95, 0], [-0.53, 0, -1.97]]}, {"site": "S7", "mean": -2.58, "tensor": [[-2.57, 0, 0.68], [0, -3.01, 0], [0.75, 0, -2.16]]}]}, "structure": {"cell": {"a": 12.869, "b": 3.837, "c": 11.657, "beta": 104.87}, "sites": [["Ca", "2a", 0, 0, 0], ["Y", "2a", 0.1199, 0, 0.4189], ["Y", "2a", 0.2278, 0, 0.8439], ["Y", "2a", 0.4252, 0, 0.6193], ["Y", "2a", 0.8138, 0, 0.2283], ["S", "2a", 0.0755, 0, 0.632], ["S", "2a", 0.1613, 0, 0.2073], ["S", "2a", 0.3682, 0, 0.0683], ["S", "2a", 0.4616, 0, 0.3711], ["S", "2a", 0.6067, 0, 0.9023], ["S", "2a", 0.7786, 0, 0.4724], ["S", "2a", 0.8505, 0, 0.7697]], "relaxed_in": "r²SCAN", "starting_structure": "a calculated one from the Alexandria database"}, "ground_state": {"method": "r²SCAN", "program": "dft", "energy_above_hull_meV_per_atom": 27, "magnetic_order": "none"}, "notes_on_the_results": {"notes": ["Those differ slightly, which adds to the error of any difference between the runs, and can by itself fail a check.", "The field's k-mesh was a little too coarse. So HSE06's response is corrected by two thirds of the change that r²SCAN shows from that mesh to a converged one, since HSE06's electronic permittivity changed by about that share in our tests. Uncorrected, the mean electronic permittivity is 5.66.", "Where the gap without exact exchange is narrow or closed, as it is here, HSE06's electronic permittivity can be far off."]}, "run_times": {"this_property": ["HSE06 single point (12 atoms, 25 k-points): 16 s on 16 vCPUs (AMD EPYC).", "HSE06 DFPT permittivity and Born charges with their ground state (12 atoms, 25 k-points): 9.0 min on 16 vCPUs (AMD EPYC).", "r²SCAN DFPT permittivity and Born charges with their ground state (12 atoms, 25 k-points): 40 s on 16 vCPUs (Intel Xeon).", "r²SCAN DFPT permittivity and Born charges with their ground state (12 atoms, 80 k-points, further k-points of its own for the field's response): 29 s on 16 vCPUs (AMD EPYC).", "Together these used 2.8 vCPU-hours."]}}